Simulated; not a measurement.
{"formula": "Ni3RuAl4", "space_group": "P4/mmm", "property": "relaxed structure and formation energy", "method": {"name": "r²SCAN", "program": "dft", "known_error": "On alloys and other crystals with few anions or none in our tests, it missed measured formation enthalpies by 0.05 eV per atom and volumes by 1.5% on average. Its competing phases and elements may have used any of our builds. Put on one zero, their energies agreed within 0.13 meV per atom in nine of ten, but about one magnetic run in fifty ended in another state."}, "notes": ["A learned potential took the relaxation's first steps, and DFT finished it. No distortion of lower symmetry was looked for, except any that an order of spins or orbitals brings, so the crystal may be unstable against one.", "The hull is built from a list of measured and predicted phases of these elements, in the same method. Most of those were relaxed by a learned potential and then loosely by DFT, which in a few left the potential's cell as it was.", "In our tests the cohesive energies of 22 transition metals missed by 0.4 eV per atom on average, and a compound carries its elements' errors in proportion.", "The states at the Fermi level are averaged over about 0.1 eV.", "A label such as Ni1 counts that element's sites, in the structure's order.", "The formation energy is relative to ferromagnetic fcc Ni, hcp Ru and fcc Al.", "Our list of phases has no other structure of this formula, so none was compared."], "values": {"formation_energy_eV_per_atom": -0.695, "energy_above_hull_meV_per_atom": 32, "cohesive_energy_eV_per_atom": 5.02, "band_gap_eV": 0.0, "states_at_fermi_level_per_eV_per_atom": 0.41, "unenhanced_sommerfeld_coefficient_mJ_per_K2_per_mol_of_atoms": 0.96, "density_g_per_cm3": 6.56, "volume_Å3_per_atom": 12.19, "magnetic_order": "none", "dimensions_of_bonding": 3, "is_polar": false, "nearest_neighbours_Å": {"Ni–Al": 2.48, "Ru–Al": 2.53}, "neighbours": {"Ni1": "8 Al at 2.50 Å and 2 Ni at 2.70 Å", "Ni2": "8 Al (4 at 2.48 and 4 at 2.55 Å), 5 Ni (1 at 2.70 and 4 at 2.96 Å) and 1 Ru at 2.87 Å", "Ru": "8 Al at 2.53 Å, 2 Ni at 2.87 Å and 4 Ru at 2.96 Å", "Al1": "8 Ni (4 at 2.48 and 4 at 2.50 Å) and 2 Al at 2.74 and 2.78 Å", "Al2": "4 Ru at 2.53 Å, 4 Ni at 2.55 Å and 6 Al (1 at 2.78, 1 at 2.84 and 4 at 2.96 Å)"}, "lowest_mixture_of_other_formulas": [{"formula": "NiAl", "space_group": "Pm-3m", "share_of_atoms": 0.5, "formation_energy_eV_per_atom": -0.676, "structure_is_from": "the Materials Project"}, {"formula": "NiRuAl2", "space_group": "P4/mmm", "share_of_atoms": 0.5, "formation_energy_eV_per_atom": -0.778, "structure_is_from": "OQMD"}], "energy_above_that_mixture_meV_per_atom": 32}, "structure": {"cell": {"a": 2.959, "c": 11.138}, "sites": [["Ni", "1a", 0, 0, 0], ["Ni", "2g", 0, 0, 0.2422], ["Ru", "1b", 0, 0, 0.5], ["Al", "2h", 0.5, 0.5, 0.1228], ["Al", "2h", 0.5, 0.5, 0.3724]], "relaxed_in": "r²SCAN", "before_relaxation": {"source": "a calculated one from the Alexandria database", "space_group": "P4/mmm", "cell": {"a": 2.99, "c": 11.22}, "sites": [["Ni", "1a", 0, 0, 0], ["Ni", "2g", 0, 0, 0.2421], ["Ru", "1b", 0, 0, 0.5], ["Al", "2h", 0.5, 0.5, 0.1225], ["Al", "2h", 0.5, 0.5, 0.3722]]}}, "notes_on_the_results": {"notes": ["No lower state came from starting with parallel or opposed spins. The first, coarse run had moments, which died in the relaxation."]}, "run_times": {"relaxation_and_ground_state": ["The learned potential PET-OMat, first guess at the structure, which DFT may not use (8 atoms): 10 s on 4 vCPUs (AMD EPYC).", "r²SCAN single point, 12 runs: from 7 s (8 atoms, 324 k-points, light settings) to 21 s (16 atoms, 162 k-points, spin-polarised, light settings) on 4 vCPUs (AMD EPYC), summing to 2.5 min.", "r²SCAN single point (16 atoms, 200 k-points, spin-polarised, light settings): 11 s on 16 vCPUs (AMD EPYC).", "r²SCAN relaxation, 3 runs (8 atoms): from 8 s (392 k-points, spin-polarised, 5 steps) to 12 s (392 k-points, spin-polarised, 7 steps) on 16 vCPUs (AMD EPYC), summing to 29 s.", "r²SCAN single point with band energies (8 atoms, 484 k-points, bands at 207 k-points): 18 s on 4 vCPUs (AMD EPYC).", "Together these used 23 vCPU-minutes."]}}